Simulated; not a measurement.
{"formula": "V6MoFe5", "space_group": "Immm", "property": "orbital make-up of the electronic states", "method": {"name": "r²SCAN, with Löwdin's projections of the states", "program": "our DFT code", "known_error": "In our tests on 61 crystals, our DFT code and VASP agreed within 0.05 eV on a centre and 1 point on a share nine times in ten, but another choice of orbitals often changes a share by 10 to 60% of itself, and typically moves a centre by 0.1 eV, or by 0.3 for an early metal's d and 0.7 for a metal's p."}, "notes": ["Our DFT code projects the states on free atoms' orbitals, made orthogonal by Löwdin's method, and our own script averages over energy, so counts and shares are approximate.", "A shell's centre is the mean energy of the middle 80% of its filled states, over all its element's atoms, and its marks are the means around their 10% and 90% points. Its count includes its share of the bonds, so a formally empty shell has one too.", "Energies are from the Fermi level, and states are counted down to −12 eV, or −17 for V 3d and Mo 4d. A shell may have gaps between its marks, so its centre is a mean and needn't be a level. Weight in a distant band can pull a mark far out, and the centre too.", "Densities of states are of both spins, and are converged to about 5%, except beside narrow peaks and in dips. Those at the Fermi level are averaged over about 0.1 eV, so beside a steep edge they take in its tail.", "The rest of the states lies in shells that aren't named, such as most elements' outer s, or in no orbital, as between the atoms. Most metals' empty p shells aren't projected on, so their neighbours' counts and shares take in part of that weight.", "The remaining notes are on the crystal's structure and ground state.", "r²SCAN puts the magnetic metals Cr, Fe and Co too low in energy beside many of their compounds, so one that has been made can seem unstable, most of all where that element is among its competing phases.", "r²SCAN can give a metal moments that are too large, or that the real one lacks, and can choose the wrong order."], "values": {"filled_shells": {"V 3d": {"electrons_per_atom": 3.9, "centre_eV": -2.27, "lower_mark_eV": -4.2, "upper_mark_eV": -0.6}, "Mo 4d": {"electrons_per_atom": 5.5, "centre_eV": -2.64, "lower_mark_eV": -4.5, "upper_mark_eV": -1.3}, "Fe 3d": {"electrons_per_atom": 6.7, "centre_eV": -3.05, "lower_mark_eV": -4.4, "upper_mark_eV": -1.2}}, "states_at_the_fermi_level_per_eV_per_atom": 0.77, "mean_states_per_eV_per_atom_in_ranges_from_the_fermi_level": {"−1.5 to 0 eV": 0.82, "−0.3 to 0 eV": 0.64, "0 to 0.3 eV": 0.98, "0 to 1.5 eV": 1.32}, "shares_at_the_fermi_level_percent": {"V 3d": 59, "Fe 3d": 24, "Mo 4d": 3, "the rest": 15}, "states_at_the_fermi_level_per_eV_per_atom_of_its_element": {"V 3d": 0.9, "Mo 4d": 0.26, "Fe 3d": 0.43}}, "structure": {"cell": {"a": 4.188, "b": 5.914, "c": 12.567}, "sites": [["V", "4g", 0, 0.2543, 0], ["V", "8l", 0, 0.2479, 0.3315], ["Mo", "2b", 0, 0.5, 0.5], ["Fe", "2c", 0.5, 0.5, 0], ["Fe", "4i", 0, 0, 0.1683], ["Fe", "4j", 0.5, 0, 0.3326]], "relaxed_in": "r²SCAN", "starting_structure": "a calculated one from the Alexandria database"}, "ground_state": {"method": "r²SCAN", "program": "our DFT code", "energy_above_hull_meV_per_atom": 56, "magnetic_order": "ferrimagnetic"}, "notes_on_the_results": {"notes": ["Within 1.5 eV of the Fermi level the density of states, per eV and atom and averaged over about 0.1 eV, is highest (1.77) at +1.20 eV. Within 1.5 eV of the Fermi level it is lowest (0.53) at −0.65 eV."]}, "run_times": {"this_property": ["Our DFT code, r²SCAN single point with density of states (12 atoms, 9×9×9 k-mesh, 17×17×17 k-mesh for the density of states, spin-polarised): 3.6 min on 16 vCPUs (Intel Xeon)."]}}